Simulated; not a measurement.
{"series": "Crystals in Pnma with 4 Hf, 4 Si and 4 X in the primitive cell: Hall coefficients", "what_changes": "the element X, and at times its site or the structure's type", "about": "These values are gathered from the members' own records, and the series may have further members that aren't given here. A pair of members is compared in the methods that have both. The methods disagree on it if two put it in opposite orders, each by more than any stated margin, and it's otherwise too close to tell if one is within that margin. Signs are counted likewise. A percentage is null where the mean size is within the margin. Agreement between methods doesn't show that they're right.", "quantities": [{"quantity": "the mean weak-field Hall coefficient at 295 K, for equal mean free paths, in 1e-10 m³/C", "methods_and_checks": ["Plane-wave PAW DFT, on perfect crystals at zero pressure, some of which may really be disordered, or stable only at another pressure or temperature. The main method is r²SCAN. Every method takes the main one's 0 K lattice. The transport is semiclassical, and the scattering isn't calculated: all states are assumed to have equal paths. The mean is a third of the Hall tensor's trace, and is negative for electrons. Our Hall coefficients missed their lab check, which was fixed beforehand for equal paths. In 15 nonmagnetic compounds at room temperature, two of them silicides and none an aluminide, the main method's differed from the measured ones by a median 59%, with one sign wrong, and 5 of 14 elements' signs were wrong too. For equal times the compounds' differed by 57%, with no sign wrong. With the phonons' own scattering they differed by 39%, with no sign wrong, in the 14 that gave a value. Most of the measurements are of films or were read off figures, and three doubtful ones were left out. Other studies of three of our worst misses, which we looked for only afterwards, differ from those used by up to tenfold and lie nearer to ours, so these figures may overstate our errors up to twofold."], "members": [{"member": "HfNiSi (Pnma)", "note": "In HSE06 its Fermi surface is small, so a slight shift of its bands or slight doping could change these values greatly. For a field along at least one axis, the Hall coefficient's sign depends on the scattering. In r²SCAN its bands' parts of the mean Hall coefficient for equal paths nearly cancel, so unequal scattering could change even its sign.", "r²SCAN": -35.6, "PBEsol": -30.7, "LAK": -35.6, "HSE06": -47.5, "r²SCAN with spin–orbit coupling": -31.8}, {"member": "HfCuSi (Pnma)", "note": "In HSE06 the program warned of a possible lower state, with a gap or unpaired spins, though true metals can get that warning too. None was searched for.", "r²SCAN": 2.68, "PBEsol": 2.67, "LAK": 2.83, "HSE06": 2.78, "r²SCAN with spin–orbit coupling": 2.8}, {"member": "HfMoSi (Pnma)", "note": "For a field along at least one axis, the Hall coefficient's sign depends on the scattering. In r²SCAN its bands' parts of the mean Hall coefficient for equal paths nearly cancel, so unequal scattering could change even its sign.", "r²SCAN": -0.992, "PBEsol": -2.7, "LAK": 0.517, "HSE06": 1.97, "r²SCAN with spin–orbit coupling": -0.872}, {"member": "HfRhSi (Pnma)", "note": "In HSE06 the program warned of a possible lower state, with a gap or unpaired spins, though true metals can get that warning too. None was searched for. For a field along at least one axis, the Hall coefficient's sign depends on the scattering. In r²SCAN its bands' parts of the mean Hall coefficient for equal paths nearly cancel, so unequal scattering could change even its sign.", "r²SCAN": 0.724, "PBEsol": 0.814, "LAK": 0.69, "HSE06": 0.692, "r²SCAN with spin–orbit coupling": 0.746}, {"member": "HfPdSi (Pnma)", "note": "In r²SCAN, PBEsol, LAK, HSE06 and r²SCAN with spin–orbit coupling its Fermi surface is small, so a slight shift of its bands or slight doping could change these values greatly. The mean Hall coefficient's sign depends on the scattering: r²SCAN's for equal paths is the opposite of that for equal times, and so may be wrong. In r²SCAN its bands' parts of the mean Hall coefficient for equal paths nearly cancel, so unequal scattering could change even its sign.", "r²SCAN": 23.2, "PBEsol": 8.24, "LAK": 33.2, "HSE06": 50.1, "r²SCAN with spin–orbit coupling": 15.8}, {"member": "HfWSi (Pnma)", "note": "For a field along at least one axis, the Hall coefficient's sign depends on the scattering. In r²SCAN its bands' parts of the mean Hall coefficient for equal paths nearly cancel, so unequal scattering could change even its sign.", "r²SCAN": -1.5, "PBEsol": -2.3, "LAK": -1.16, "HSE06": -0.896, "r²SCAN with spin–orbit coupling": -0.619}, {"member": "HfPtSi (Pnma)", "note": "In r²SCAN, LAK, HSE06 and r²SCAN with spin–orbit coupling its Fermi surface is small, so a slight shift of its bands or slight doping could change these values greatly. The mean Hall coefficient's sign depends on the scattering: r²SCAN's for equal paths is the opposite of that for equal times, and so may be wrong. In r²SCAN its bands' parts of the mean Hall coefficient for equal paths nearly cancel, so unequal scattering could change even its sign.", "r²SCAN": 30.3, "PBEsol": 25.7, "LAK": 32.1, "HSE06": 35.2, "r²SCAN with spin–orbit coupling": 14.6}], "agreement": {"margin": 0.05, "all methods": {"on_each_member's_sign": {"agree": 6, "disagree": 1}, "on_each_pair's_order": {"agree": 18, "disagree": 3}}, "PBEsol against r²SCAN": {"on_each_member's_sign": {"agree": 7, "disagree": 0}, "on_each_pair's_order": {"agree": 20, "disagree": 1}, "mean_difference": -2.44, "mean_absolute_difference_as_percent_of_the_mean_size": 28.5, "mean_absolute_difference_in_changes_between_members_as_percent_of_their_mean_size": 28.2}, "LAK against r²SCAN": {"on_each_member's_sign": {"agree": 6, "disagree": 1}, "on_each_pair's_order": {"agree": 20, "disagree": 1}, "mean_difference": 1.97, "mean_absolute_difference_as_percent_of_the_mean_size": 14.6, "mean_absolute_difference_in_changes_between_members_as_percent_of_their_mean_size": 14.0}, "HSE06 against r²SCAN": {"on_each_member's_sign": {"agree": 6, "disagree": 1}, "on_each_pair's_order": {"agree": 19, "disagree": 2}, "mean_difference": 3.36, "mean_absolute_difference_as_percent_of_the_mean_size": 49.9, "mean_absolute_difference_in_changes_between_members_as_percent_of_their_mean_size": 51.5}, "r²SCAN with spin–orbit coupling against r²SCAN": {"on_each_member's_sign": {"agree": 7, "disagree": 0}, "on_each_pair's_order": {"agree": 19, "disagree": 2}, "mean_difference": -2.59, "mean_absolute_difference_as_percent_of_the_mean_size": 29.5, "mean_absolute_difference_in_changes_between_members_as_percent_of_their_mean_size": 30.0}}}, {"quantity": "the mean weak-field Hall coefficient at 295 K, for equal relaxation times, in 1e-10 m³/C", "methods_and_checks": ["Plane-wave PAW DFT, on perfect crystals at zero pressure, some of which may really be disordered, or stable only at another pressure or temperature. The main method is r²SCAN. Every method takes the main one's 0 K lattice. The transport is semiclassical, and the scattering isn't calculated: all states are assumed to have equal times. The mean is a third of the Hall tensor's trace, and is negative for electrons. Our Hall coefficients missed their lab check, which was fixed beforehand for equal paths. In 15 nonmagnetic compounds at room temperature, two of them silicides and none an aluminide, the main method's differed from the measured ones by a median 59%, with one sign wrong, and 5 of 14 elements' signs were wrong too. For equal times the compounds' differed by 57%, with no sign wrong. With the phonons' own scattering they differed by 39%, with no sign wrong, in the 14 that gave a value. Most of the measurements are of films or were read off figures, and three doubtful ones were left out. Other studies of three of our worst misses, which we looked for only afterwards, differ from those used by up to tenfold and lie nearer to ours, so these figures may overstate our errors up to twofold."], "members": [{"member": "HfNiSi (Pnma)", "note": "In HSE06 its Fermi surface is small, so a slight shift of its bands or slight doping could change these values greatly. For a field along at least one axis, the Hall coefficient's sign depends on the scattering. In r²SCAN its bands' parts of the mean Hall coefficient for equal paths nearly cancel, so unequal scattering could change even its sign.", "r²SCAN": -15.1, "PBEsol": -7.76, "LAK": -18.8, "HSE06": -33.4, "r²SCAN with spin–orbit coupling": -2.53}, {"member": "HfCuSi (Pnma)", "note": "In HSE06 the program warned of a possible lower state, with a gap or unpaired spins, though true metals can get that warning too. None was searched for.", "r²SCAN": 3.29, "PBEsol": 3.22, "LAK": 3.53, "HSE06": 3.72, "r²SCAN with spin–orbit coupling": 3.41}, {"member": "HfMoSi (Pnma)", "note": "For a field along at least one axis, the Hall coefficient's sign depends on the scattering. In r²SCAN its bands' parts of the mean Hall coefficient for equal paths nearly cancel, so unequal scattering could change even its sign.", "r²SCAN": -2.27, "PBEsol": -3.08, "LAK": -1.62, "HSE06": -1.21, "r²SCAN with spin–orbit coupling": -2.47}, {"member": "HfRhSi (Pnma)", "note": "In HSE06 the program warned of a possible lower state, with a gap or unpaired spins, though true metals can get that warning too. None was searched for. For a field along at least one axis, the Hall coefficient's sign depends on the scattering. In r²SCAN its bands' parts of the mean Hall coefficient for equal paths nearly cancel, so unequal scattering could change even its sign.", "r²SCAN": 1.41, "PBEsol": 1.55, "LAK": 1.26, "HSE06": 0.94, "r²SCAN with spin–orbit coupling": 0.965}, {"member": "HfPdSi (Pnma)", "note": "In r²SCAN, PBEsol, LAK, HSE06 and r²SCAN with spin–orbit coupling its Fermi surface is small, so a slight shift of its bands or slight doping could change these values greatly. The mean Hall coefficient's sign depends on the scattering: r²SCAN's for equal paths is the opposite of that for equal times, and so may be wrong. In r²SCAN its bands' parts of the mean Hall coefficient for equal paths nearly cancel, so unequal scattering could change even its sign.", "r²SCAN": -6.72, "PBEsol": -18.2, "LAK": 1.52, "HSE06": 19.7, "r²SCAN with spin–orbit coupling": -10.2}, {"member": "HfWSi (Pnma)", "note": "For a field along at least one axis, the Hall coefficient's sign depends on the scattering. In r²SCAN its bands' parts of the mean Hall coefficient for equal paths nearly cancel, so unequal scattering could change even its sign.", "r²SCAN": -2.4, "PBEsol": -2.87, "LAK": -2.36, "HSE06": -2.28, "r²SCAN with spin–orbit coupling": -3.1}, {"member": "HfPtSi (Pnma)", "note": "In r²SCAN, LAK, HSE06 and r²SCAN with spin–orbit coupling its Fermi surface is small, so a slight shift of its bands or slight doping could change these values greatly. The mean Hall coefficient's sign depends on the scattering: r²SCAN's for equal paths is the opposite of that for equal times, and so may be wrong. In r²SCAN its bands' parts of the mean Hall coefficient for equal paths nearly cancel, so unequal scattering could change even its sign.", "r²SCAN": -14.4, "PBEsol": -19.9, "LAK": -9.19, "HSE06": 3.5, "r²SCAN with spin–orbit coupling": -23.6}], "agreement": {"margin": 0.05, "all methods": {"on_each_member's_sign": {"agree": 5, "disagree": 2}, "on_each_pair's_order": {"agree": 10, "disagree": 11}}, "PBEsol against r²SCAN": {"on_each_member's_sign": {"agree": 7, "disagree": 0}, "on_each_pair's_order": {"agree": 18, "disagree": 3}, "mean_difference": -1.55, "mean_absolute_difference_as_percent_of_the_mean_size": 56.6, "mean_absolute_difference_in_changes_between_members_as_percent_of_their_mean_size": 75.1}, "LAK against r²SCAN": {"on_each_member's_sign": {"agree": 6, "disagree": 1}, "on_each_pair's_order": {"agree": 18, "disagree": 3}, "mean_difference": 1.5, "mean_absolute_difference_as_percent_of_the_mean_size": 40.0, "mean_absolute_difference_in_changes_between_members_as_percent_of_their_mean_size": 51.7}, "HSE06 against r²SCAN": {"on_each_member's_sign": {"agree": 5, "disagree": 2}, "on_each_pair's_order": {"agree": 14, "disagree": 7}, "mean_difference": 3.88, "mean_absolute_difference_as_percent_of_the_mean_size": 141.9, "mean_absolute_difference_in_changes_between_members_as_percent_of_their_mean_size": 188.3}, "r²SCAN with spin–orbit coupling against r²SCAN": {"on_each_member's_sign": {"agree": 7, "disagree": 0}, "on_each_pair's_order": {"agree": 18, "disagree": 3}, "mean_difference": -0.191, "mean_absolute_difference_as_percent_of_the_mean_size": 58.6, "mean_absolute_difference_in_changes_between_members_as_percent_of_their_mean_size": 80.0}}}, {"quantity": "the transverse magnetoresistance at 295 K, in 10 T and for a path of 10 nm, in %", "methods_and_checks": ["Plane-wave PAW DFT, on perfect crystals at zero pressure, some of which may really be disordered, or stable only at another pressure or temperature. The main method is r²SCAN. Every method takes the main one's 0 K lattice. The transport is semiclassical, and the scattering isn't calculated: all states are assumed to have equal paths. It's a mean over three axes at right angles, and has no lab check."], "members": [{"member": "HfNiSi (Pnma)", "note": "In HSE06 its Fermi surface is small, so a slight shift of its bands or slight doping could change these values greatly.", "r²SCAN": 4.3, "PBEsol": 4.0, "LAK": 4.3, "HSE06": 4.8, "r²SCAN with spin–orbit coupling": 4.8}, {"member": "HfCuSi (Pnma)", "note": "In HSE06 the program warned of a possible lower state, with a gap or unpaired spins, though true metals can get that warning too. None was searched for.", "r²SCAN": 1.5, "PBEsol": 1.5, "LAK": 1.4, "HSE06": 1.5, "r²SCAN with spin–orbit coupling": 2.0}, {"member": "HfMoSi (Pnma)", "r²SCAN": 2.7, "PBEsol": 2.6, "LAK": 2.7, "HSE06": 2.7, "r²SCAN with spin–orbit coupling": 3.0}, {"member": "HfRhSi (Pnma)", "note": "In HSE06 the program warned of a possible lower state, with a gap or unpaired spins, though true metals can get that warning too. None was searched for. In LAK the program warned that the magnetoresistance hadn't converged for some directions of the field.", "r²SCAN": 1.1, "PBEsol": 1.2, "LAK": 1.1, "HSE06": 1.1, "r²SCAN with spin–orbit coupling": 1.4}, {"member": "HfPdSi (Pnma)", "note": "In r²SCAN, PBEsol, LAK, HSE06 and r²SCAN with spin–orbit coupling its Fermi surface is small, so a slight shift of its bands or slight doping could change these values greatly.", "r²SCAN": 6.0, "PBEsol": 6.0, "LAK": 6.2, "HSE06": 6.8, "r²SCAN with spin–orbit coupling": 7.2}, {"member": "HfWSi (Pnma)", "r²SCAN": 3.2, "PBEsol": 3.2, "LAK": 3.2, "HSE06": 3.3, "r²SCAN with spin–orbit coupling": 3.2}, {"member": "HfPtSi (Pnma)", "note": "In r²SCAN, LAK, HSE06 and r²SCAN with spin–orbit coupling its Fermi surface is small, so a slight shift of its bands or slight doping could change these values greatly.", "r²SCAN": 5.7, "PBEsol": 5.3, "LAK": 5.9, "HSE06": 6.5, "r²SCAN with spin–orbit coupling": 6.1}], "agreement": {"margin": 0.01, "all methods": {"on_each_member's_sign": {"agree": 7, "disagree": 0}, "on_each_pair's_order": {"agree": 21, "disagree": 0}}, "PBEsol against r²SCAN": {"on_each_member's_sign": {"agree": 7, "disagree": 0}, "on_each_pair's_order": {"agree": 21, "disagree": 0}, "mean_difference": -0.1, "mean_absolute_difference_as_percent_of_the_mean_size": 3.7, "mean_absolute_difference_in_changes_between_members_as_percent_of_their_mean_size": 8.9}, "LAK against r²SCAN": {"on_each_member's_sign": {"agree": 7, "disagree": 0}, "on_each_pair's_order": {"agree": 21, "disagree": 0}, "mean_difference": 0.0429, "mean_absolute_difference_as_percent_of_the_mean_size": 2.0, "mean_absolute_difference_in_changes_between_members_as_percent_of_their_mean_size": 5.3}, "HSE06 against r²SCAN": {"on_each_member's_sign": {"agree": 7, "disagree": 0}, "on_each_pair's_order": {"agree": 21, "disagree": 0}, "mean_difference": 0.314, "mean_absolute_difference_as_percent_of_the_mean_size": 9.0, "mean_absolute_difference_in_changes_between_members_as_percent_of_their_mean_size": 18.2}, "r²SCAN with spin–orbit coupling against r²SCAN": {"on_each_member's_sign": {"agree": 7, "disagree": 0}, "on_each_pair's_order": {"agree": 21, "disagree": 0}, "mean_difference": 0.457, "mean_absolute_difference_as_percent_of_the_mean_size": 13.1, "mean_absolute_difference_in_changes_between_members_as_percent_of_their_mean_size": 17.0}}}]}